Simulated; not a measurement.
{"formula": "Cs3RbPu2Br9", "space_group": "C2/m", "property": "electric field gradients and quadrupole couplings", "method": {"name": "r²SCAN+U (U = 1 eV on Pu)", "program": "dft", "known_error": "In our tests on 74 crystals, none a known magnet or with a U, 83 quadrupole couplings lay typically 10% from the measured ones, but small ones can be far off, and in four salts with nearly degenerate d orbitals Fe's Mössbauer splittings were mostly 1.6 to 3 times too large."}, "notes": ["The gradients are for atoms at rest. Vzz is the tensor's principal value of largest size. A coupling is the size of eQVzz/h, for the isotope's tabulated quadrupole moment Q (Stone, IAEA, INDC(NDS)-0833, 2021). A site's number counts its element's sites in the structure's order.", "Spin–orbit coupling is left out, which can move the gradients at and beside Pu. In our tests it moved some heavy elements' by next to nothing, and Bi's in Bi₂Se₃ by over half.", "The gradients are those of the magnetic state, whose order, uneven filling of the orbitals or slight distortion can give a site a gradient or an asymmetry that the structure's symmetry forbids. Where it makes a site's atoms differ, the largest is given. An NQR line leaves out the hyperfine field of that order, which would split it.", "The remaining notes are on the crystal's structure and ground state.", "In our tests, r²SCAN+U put plutonium's dihalides, Pu₂Cl₅ and Pu₂Br₅ 40 to 110 meV per atom below mixtures of the metal and the trihalide. That is doubtful, since a study of the phase diagram of Pu and PuCl₃ found no lower chloride (Los Alamos report LADC-5728).", "The ground state's moments on plutonium are the spins alone, without the orbital moments that spin–orbit coupling brings. The real moments on plutonium, and their order, may be quite different, and in many such metals they vanish.", "r²SCAN+U can choose the wrong magnetic order, or give one to a crystal that really has none."], "caution": "Some of these results are doubtful; see the notes after them.", "values": {"sites": {"Cs1": {"Vzz_1e21_V_per_m2": -3.05, "asymmetry": 0.3, "isotope": "133Cs", "quadrupole_coupling_size_MHz": 0.253, "highest_NQR_line_MHz": 0.054}, "Cs2": {"Vzz_1e21_V_per_m2": 2.4, "asymmetry": 0.04, "isotope": "133Cs", "quadrupole_coupling_size_MHz": 0.199, "highest_NQR_line_MHz": 0.043}, "Rb": {"Vzz_1e21_V_per_m2": -4.31, "asymmetry": 0.03, "isotope": "87Rb", "quadrupole_coupling_size_MHz": 13.9, "highest_NQR_line_MHz": 6.95}, "Pu": {"Vzz_1e21_V_per_m2": null}, "Br1": {"Vzz_1e21_V_per_m2": 9.85, "asymmetry": 0.21, "Vzz_axis": "towards a neighbouring Pu", "isotope": "79Br", "quadrupole_coupling_size_MHz": 73.6, "highest_NQR_line_MHz": 37.0}, "Br2": {"Vzz_1e21_V_per_m2": 8.28, "asymmetry": 0.19, "Vzz_axis": "towards a neighbouring Pu", "isotope": "79Br", "quadrupole_coupling_size_MHz": 61.8, "highest_NQR_line_MHz": 31.1}, "Br3": {"Vzz_1e21_V_per_m2": 4.72, "asymmetry": 0.6, "Vzz_axis": "at 13° to its shortest bond (to Pu)", "isotope": "79Br", "quadrupole_coupling_size_MHz": 35.2, "highest_NQR_line_MHz": 18.6}, "Br4": {"Vzz_1e21_V_per_m2": 3.83, "asymmetry": 0.84, "Vzz_axis": "at 16° to its shortest bond (to Pu)", "isotope": "79Br", "quadrupole_coupling_size_MHz": 28.6, "highest_NQR_line_MHz": 15.9}}}, "structure": {"cell": {"a": 14.226, "b": 8.256, "c": 11.494, "beta": 90.49}, "sites": [["Cs", "2a", 0, 0, 0], ["Cs", "4i", 0.33, 0, 0.7368], ["Rb", "2c", 0, 0, 0.5], ["Pu", "4i", 0.3347, 0, 0.1616], ["Br", "2b", 0, 0.5, 0], ["Br", "4e", 0.25, 0.25, 0], ["Br", "4i", 0.1675, 0, 0.2964], ["Br", "8j", 0.0764, 0.2396, 0.7158]], "relaxed_in": "r²SCAN+U (U = 1 eV on Pu)", "starting_structure": "a calculated one from the Alexandria database"}, "ground_state": {"method": "r²SCAN+U", "program": "dft", "energy_above_hull_meV_per_atom": 15, "magnetic_order": "ferromagnetic", "kind_of_order_is_decided_in_this_method": false}, "notes_on_the_results": {"notes": ["In 10²¹ V/m², Vzz comes out as −9.1 (asymmetry 0.80) at Pu. That isn't given as a value, since the f shell may be partly filled, and this calculation can't be relied on for which of its orbitals are filled.", "By Löwdin's projections, Br1's p orbital along the axis of Vzz holds 1.73 electrons, and the two across it 1.83 each on average; Br2's p orbital along the axis of Vzz holds 1.74 electrons, and the two across it 1.82 each on average; Br3's p orbital along the axis of Vzz holds 1.79 electrons, and the two across it 1.85 each on average. These counts move charge from anions to cations, so they compare only between sites with like neighbours, and to about 0.03 electron. In our tests an imbalance of under 0.2 electron followed the gradient poorly.", "At Cs1, Cs2 and Rb, a coarser mesh of k-points may change the gradient by up to a quarter, or by 0.04 × 10²¹ V/m² where it is small.", "Where the asymmetry is near 1, Vzz's sign and axis say little.", "The remaining notes are on the crystal's structure and ground state.", "The crystal's relaxation began in space group P-3m1 with 15 atoms in the primitive cell, and didn't keep that symmetry.", "The lowest calculated mixture of competing phases rests on the fitted energy of Pu, with which that metal's compounds can be off by 1 eV for each of its atoms. Alloys and other metal-rich compounds of Pu are left out in r²SCAN+U, and one of them might lower the mixture.", "The magnetic order is undecided, since the lowest states are too close to rank with confidence.", "The electrons with a U may settle in several states, and this is the lowest that a search found in this cell. An order of f orbitals can distort a crystal far more here than it really does.", "The ground state's Fermi level lies about 0.2 eV above a gap of about 0.9 eV, with 1 electron between them for every 15 atoms, and about 0.1 eV below a gap of about 0.6 eV, with 1 hole between them for every 15 atoms.", "The crystal comes out as a metal with its U, which suits insulators: a U favours moments, and an order of charges or orbitals that would open a gap can be missed."]}, "run_times": {"this_property": ["r²SCAN+U single point with electric field gradients, 2 runs (15 atoms, spin-polarised): 2.5 min (144 k-points) and 4.1 min (288 k-points) on 16 vCPUs (Intel Xeon).", "r²SCAN+U single point (15 atoms, 144 k-points, spin-polarised): 2.3 min on 16 vCPUs (Intel Xeon).", "Together these used 2.4 vCPU-hours."]}}